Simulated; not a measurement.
{"material": "amorphous Sn₆₉In₂₄Al₇ oxide", "nominal_atomic_percent": {"Al": 2.46, "In": 8.44, "O": 64.85, "Sn": 24.25}, "how_its_cells_were_made": "The learned potential PET-MAD-S 1.6 cooled 6 melts of about 100 atoms (starting temperature 3500 to 4100 K) at 78 to 240 K/ps, with its pressure corrected to DFT's, to 45% of their starting temperature, and then to 300 K in a few ps. VASP, in r²SCAN+rVV10 without spin, then relaxed each glass's atoms and volume at 0 K. Springs kept the hot anions from pairing. So fast a quench leaves more disorder than a real glass has, and the composition may really crystallise or unmix.", "cells": 6, "density": {"method": "The volume that VASP's r²SCAN+rVV10 gave after the learned potential's quench.", "known_error": "It was 4% from the measured density (root mean square) in 45 oxide glasses and dense films.", "g_per_cm3": 6.43}, "thermal_conductivity": {"method": "Calculated by the harmonic theory of Allen and Feldman, in r²SCAN+rVV10 without spin, by our plane-wave PAW DFT code. That relaxed each cell's atoms again at its volume, to 0.003 eV/Å, and found its force constants by perturbation theory, at 500 eV and Γ. They were interpolated to 4×4×4 wavevectors, with the long-ranged forces of the Born charges. A mode's diffusivity sums its couplings to the others by the heat flux, and we gave that sum's delta function a Gaussian's standard deviation of 1.1 meV, which is four spacings of the lower half of the modes. The modes have Bose–Einstein statistics, and the structure is frozen at every temperature. Anharmonicity, the long free paths of sound waves, any electrons' heat and a film's interfaces are left out.", "known_error": "It usually reads low, and it failed its check on films. For about 55 bulk oxide glasses at room temperature, it gave a median 0.8 of the measured value, and 0.65 to 1.1 for eight in ten. About a quarter of those were measured as diffusivities, which we multiplied by our own heat capacities. For 19 oxide and nitride films the median was 0.8 too, but that range was 0.5 to 1.6, and it predicted the changes between one laboratory's films no better than assuming none. In–Zn and In–Ga–Zn oxides read 0.45 to 0.75, and no oxide of Hf or Zr could be checked. Other temperatures are nearly unchecked, and the cold values can be much lower still, as Si₃N₄'s was at 100 K.", "numerical_tests": "In tests on three to fourteen oxide cells each, other k-points, a higher cutoff or HSE06 moved the value at 300 K by under 2%. Twice the atoms moved Al₂O₃'s by 2%, and SiO₂'s by −1 ± 8%. VASP's force constants, with our own sum, agreed within 3% in two cells.", "cautions": ["Some of these results are doubtful; see the notes after them."], "at_300_k_w_per_m_k": 0.8, "its_standard_error_over_the_cells": 0.01, "by_cell_at_300_k_w_per_m_k": {"1": 0.748, "2": 0.792, "3": 0.838, "4": 0.805, "5": 0.778, "6": 0.837}, "thermal_diffusivity_at_300_k_mm2_per_s": 0.328, "by_temperature_w_per_m_k": {"100 K": 0.431, "150 K": 0.574, "200 K": 0.676, "250 K": 0.749, "300 K": 0.8, "400 K": 0.863, "500 K": 0.898, "600 K": 0.919}, "notes_on_the_results": {"cautions": ["In cells 3 and 4, some interpolated modes away from Γ are imaginary, and are left out."]}}, "minimum_thermal_conductivity": {"method": "Cahill and Pohl's formula, for comparison, with the speeds of sound from Voigt's averages of VASP's r²SCAN+rVV10 elastic constants. For those a learned potential proposed how the ions follow a strain.", "known_error": "For about 75 oxides and nitrides, the value at 300 K was a median 1.0 times the measured one, and 0.7 to 1.6 for eight in ten. Such cells' Young's moduli average about a fifth under the measured ones, so the speeds are probably a tenth low.", "longitudinal_and_transverse_speeds_km_per_s": [5.17, 2.64], "at_300_k_w_per_m_k": 0.95, "at_high_temperature_w_per_m_k": 1.1}, "thermodynamics": {"method": "Our harmonic sums over the same r²SCAN+rVV10 modes of our DFT code, at constant volume.", "known_error": "They weren't checked against measurements. They leave out anharmonicity, expansion, the glass transition and the configurational entropy.", "heat_capacity_j_per_g_k": {"100 K": 0.158, "150 K": 0.236, "200 K": 0.298, "250 K": 0.345, "300 K": 0.379, "400 K": 0.423, "500 K": 0.449, "600 K": 0.464}, "vibrational_entropy_at_300_k_j_per_k_and_mole_of_atoms": 19.8, "zero_point_energy_mev_per_atom": 68.5}, "vibrations": {"method": "Our sums over the same harmonic r²SCAN+rVV10 modes and Allen–Feldman diffusivities of our DFT code, with the cells pooled. A participation ratio is 1 where all atoms share a mode's energy equally.", "known_error": "They weren't checked against measurements. In four cells of various glasses, VASP's wavenumbers agreed within about 5 cm⁻¹ (root mean square). So small a cell describes the lowest band poorly, and overstates a localised mode's participation ratio.", "columns": ["per cent of the modes", "their mean diffusivity in mm²/s", "per cent of the conductivity at 300 K", "their mean participation ratio at Γ", "per cent of the infrared intensity at Γ, by the Born charges of every cell"], "by_wavenumber_per_cm": {"0 to 50": [1.6, 0.975, 6.1, 0.17, 0.2], "50 to 100": [7.3, 0.522, 15.3, 0.25, 0.9], "100 to 150": [9.9, 0.446, 17.3, 0.3, 1.8], "150 to 200": [9.6, 0.396, 14.5, 0.37, 3.7], "200 to 250": [9.2, 0.316, 10.7, 0.39, 6.0], "250 to 300": [8.0, 0.252, 7.0, 0.38, 8.1], "300 to 350": [6.1, 0.214, 4.3, 0.33, 7.3], "350 to 400": [5.6, 0.191, 3.3, 0.27, 8.7], "400 to 450": [6.2, 0.23, 4.2, 0.27, 11.7], "450 to 500": [6.2, 0.258, 4.2, 0.28, 13.1], "500 to 550": [6.3, 0.272, 4.2, 0.28, 10.5], "550 to 600": [5.7, 0.258, 3.3, 0.27, 8.9], "600 to 650": [5.4, 0.229, 2.5, 0.23, 7.3], "650 to 700": [4.9, 0.199, 1.8, 0.19, 4.6], "700 to 750": [4.1, 0.135, 0.9, 0.14, 3.5], "750 to 800": [2.9, 0.071, 0.3, 0.07, 1.9], "800 to 850": [1.0, 0.032, 0.0, 0.04, 1.1], "850 to 900": [0.3, 0.019, 0.0, 0.03, 0.7]}}, "dielectric_response": {"method": "Perturbation theory in r²SCAN+rVV10 by our DFT code, on a shifted 2×2×2 mesh, with the ions' part from the harmonic modes at Γ. One soft mode can dominate that part in a cell, so these are medians over every cell.", "known_error": "These weren't themselves checked against measurements. In 356 oxide cells both constants were a median 2% above those of a method in VASP, whose static constant erred by about 25% against measured oxides. That one was 1.6 to 1.8 times too high for five of nine films with much La or Zr, and only 0.4 to 0.6 of the four highest measured constants, those of Nb₂O₅, SrTa₂O₆, LaLuO₃ and a bismuth borate.", "electronic_dielectric_constant": 4.24, "static_dielectric_constant": 14.1, "mean_born_charges_e": {"Al": 2.98, "In": 3.36, "O": -2.07, "Sn": 4.07}}, "notes_on_the_results": {"remarks": ["1 of the 6 melts showed Bragg peaks at first, and ended amorphous only when cooled again, faster."]}, "run_times": ["r²SCAN+rVV10 relaxation, perturbation theory with a field and Allen–Feldman sums in our DFT code, 6 runs (97 to 102 atoms): 620 to 787 s each on 16 vCPUs (AMD EPYC)."]}